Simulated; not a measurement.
{"material": "amorphous SiO₂/largely crystalline HfO₂ with an oxide layer of 75% Zr and 25% Sn", "family": "dipole layers between amorphous silica and largely crystalline hafnia", "design": {"dopant": "Zr", "codopant": "Sn", "share": 25}, "added_cations_1e14_per_cm2": {"Sn": 1.81, "Zr": 5.44}, "method": "Learned potentials made this structure. NEP89 quenched the two films, and PET-MAD relaxed them, and then, with every mass set to 25 u, melted the middle of the stack at 5000 K, held it at 3200 K for 4.5 ps, cooled it to 1400 K in 9 ps and then to 100 K, and relaxed it. r²SCAN at 500 eV (PAW, Γ point, dipole correction) then relaxed it for up to 12 steps, towards 0.12 eV/Å. Atoms tagged 0 stayed where the potentials put them, and those tagged 2 moved as one body. The undoped stacks' and crystalline oxides' values were calculated beforehand in the DFT code, with the same PAW files. A threshold shift is the vacuum step of a blank, which is the same stack with a layer of HfO₂, less this stack's.", "check_against_measurements": "This method missed its check: for six elements, differences between mean shifts were 0.32 V off, where 0.25 was allowed and predicting no change gives 0.44. That supports a large change's direction, and not its size. The other quantities are unchecked. No measured shift was compared for Sn. No measured shift was compared for Zr.", "limits": "There is no silicon channel, gate metal or fixed charge, and the layer was put at the interface by hand. The potentials have no explicit long-range electrostatics. PET-MAD's energies favour large dipoles more than r²SCAN's do, so it probably exaggerates differences between layers. The slab's free faces can set its gap. The melt's height is fixed by an assumed volume for each oxide, which the added thickness mostly repeats.", "note": "This is one small glass. Its step scatters from glass to glass by 0.6 to 1.2 V, depending on the layer, so only the mean of many is a prediction. A state's shares are as the DFT code divides it among the atoms, and another division would give other shares.", "zero_of_the_shifts": "The blank only adds HfO₂ to HfO₂, which should shift nothing, yet its vacuum step lies 0.26 ± 0.05 V from that of the stack with no layer, for an unknown cause. So the zero of these shifts is unsure by about that much, and those from the blank were mostly more negative than the measured ones. This layer's mean shift is negative from the blank and positive from the stack with no layer, so the calculation doesn't show which way it moves a threshold.", "threshold_shift_of_all_cells_V": {"mean": -0.15, "standard_error": 0.069, "cells": 124, "mean_from_the_stack_with_no_layer": 0.107}, "r2SCAN": {"vacuum_step_hafnia_less_silica_eV": -1.522, "slab_gap_eV": 3.633, "highest_filled_state_shares": {"O": 0.93, "Si": 0.0, "Hf": 0.01, "Zr": 0.05, "Sn": 0.01}, "lowest_empty_state_shares": {"O": 0.52, "Si": 0.01, "Hf": 0.18, "Zr": 0.04, "Sn": 0.25}, "threshold_shift_V": -0.269, "largest_force_left_eV_per_angstrom": 0.118, "dopants": {"Sn": {"effective_coordination_number": 4.89, "oxygen_bond_angstrom": 2.031, "share_of_its_oxygens_on_Si": 0.11, "share_of_its_oxygens_on_Hf": 0.56}, "Zr": {"effective_coordination_number": 5.1, "oxygen_bond_angstrom": 2.053, "share_of_its_oxygens_on_Si": 0.19, "share_of_its_oxygens_on_Hf": 0.65}}, "Si_O_Si_bridges": 43, "oxygens_on_one_Si": 10, "O_O_bonds": 0}, "structure_from_the_learned_potentials": {"cell_angstrom": [10.5, 10.5, 29.0], "elements": "O O Si O Si O Si O O O O Si O Si O O Si O O O O O O Si O O O O Si O O O Si Si Si O O Si O O Si O Si O O Si Si O O Si O Si Si O Si Si O O O O O O O O O O O Si O O Si Si Hf O O Hf O Hf Hf O O O O O O Hf O Hf O O O O O Hf Hf O Hf Hf O O Hf Hf O O Hf Hf Hf O O Hf O Hf O O O O O O Hf Hf O O O Hf O Hf O O O O O O O O O O O O Hf O O O Hf Hf O O O Zr Zr O O O Zr O O Zr O O Sn Zr Zr O O O O Sn O O", "tags": "111000110001001010101111110011110111101001001100010100001011100110110101222222112212222211212222122111211211212111222212121211211121111121121121111111111111111111111111", "positions_angstrom": [[7.605, 2.762, 10.207], [10.049, 4.596, 10.721], [0.067, 5.676, 11.849], [10.055, 2.446, 8.858], [4.059, 4.326, 5.908], [10.076, 6.903, 7.7], [2.481, 6.852, 10.558], [7.166, 3.912, 12.508], [9.13, 8.247, 5.821], [6.52, 6.773, 7.663], [8.006, 0.011, 5.753], [4.542, 9.209, 10.583], [5.602, 4.932, 5.842], [1.937, 6.441, 5.6], [1.305, 7.463, 9.621], [5.473, 0.71, 6.49], [6.297, 5.274, 11.804], [7.048, 4.171, 7.895], [7.203, 6.58, 11.573], [9.766, 10.467, 7.606], [9.096, 0.35, 10.071], [5.508, 8.266, 9.687], [4.089, 0.159, 9.879], [4.013, 1.632, 9.135], [3.313, 2.994, 9.712], [9.75, 7.041, 11.623], [3.003, 5.303, 5.062], [2.064, 6.485, 7.225], [9.074, 0.088, 11.668], [7.442, 6.012, 14.113], [3.332, 5.725, 9.747], [5.015, 5.672, 12.663], [3.913, 1.186, 6.335], [8.337, 7.666, 11.202], [6.49, 3.491, 9.257], [5.29, 9.676, 11.943], [1.653, 6.089, 11.733], [9.46, 9.825, 6.116], [5.928, 4.629, 10.322], [7.665, 1.368, 7.948], [1.809, 9.397, 5.858], [8.137, 7.829, 9.591], [6.841, 5.403, 6.84], [6.835, 9.361, 7.867], [8.316, 9.156, 11.881], [0.339, 3.428, 9.884], [6.793, 7.977, 8.722], [0.389, 10.054, 5.332], [3.007, 0.001, 5.625], [5.002, 0.604, 12.692], [3.948, 2.685, 5.616], [2.925, 4.385, 8.899], [1.074, 7.456, 8.061], [0.328, 6.162, 5.295], [9.141, 1.09, 8.622], [9.542, 6.713, 6.173], [0.882, 8.565, 17.082], [3.537, 4.511, 7.389], [5.461, 2.305, 8.838], [8.072, 0.464, 16.386], [1.313, 4.267, 8.893], [3.166, 1.264, 7.78], [1.465, 8.93, 7.42], [8.251, 1.371, 12.344], [3.334, 8.174, 10.988], [2.218, 7.992, 5.096], [0.035, 0.134, 12.367], [7.176, 2.411, 11.731], [8.254, 5.712, 6.06], [1.041, 2.55, 11.068], [6.946, 0.243, 6.996], [10.443, 7.331, 16.663], [9.775, 8.762, 23.501], [2.771, 2.265, 21.932], [8.02, 4.669, 23.927], [8.023, 0.855, 22.412], [9.769, 2.267, 21.929], [4.522, 0.855, 22.415], [6.016, 1.209, 16.025], [7.946, 1.152, 20.283], [2.771, 7.512, 21.915], [1.023, 9.907, 23.933], [5.98, 9.913, 17.049], [8.026, 9.911, 23.933], [9.773, 4.985, 22.113], [6.273, 8.764, 23.505], [6.271, 10.239, 22.123], [1.024, 6.1, 22.395], [9.934, 3.298, 15.11], [6.964, 6.942, 17.9], [4.519, 9.91, 23.938], [9.948, 6.496, 18.134], [9.778, 7.513, 21.913], [2.773, 3.518, 23.513], [6.272, 3.521, 23.508], [8.02, 2.225, 23.884], [0.666, 10.237, 18.302], [9.771, 3.519, 23.511], [9.774, 10.239, 22.117], [8.043, 3.712, 19.993], [2.836, 7.246, 19.639], [8.032, 5.128, 18.431], [4.524, 2.223, 23.889], [4.061, 3.366, 19.168], [6.156, 7.471, 19.66], [1.023, 0.854, 22.411], [9.685, 2.484, 19.858], [1.01, 6.174, 20.156], [1.022, 7.464, 23.871], [10.002, 7.662, 19.865], [1.023, 4.663, 23.929], [0.983, 4.839, 18.199], [10.323, 5.04, 13.329], [9.623, 3.702, 17.986], [6.273, 4.986, 22.107], [8.025, 7.47, 23.866], [6.268, 2.266, 21.928], [2.774, 4.983, 22.115], [2.752, 1.992, 19.825], [8.023, 6.104, 22.393], [5.684, 0.707, 14.128], [4.524, 4.667, 23.929], [8.085, 6.518, 20.161], [2.772, 8.761, 23.503], [0.891, 0.95, 20.267], [9.329, 1.968, 16.484], [1.018, 2.22, 23.886], [4.537, 6.399, 20.338], [7.398, 2.691, 15.445], [6.562, 1.755, 18.125], [6.275, 7.516, 21.914], [1.304, 8.704, 19.662], [1.133, 3.426, 19.612], [4.17, 8.173, 18.458], [6.588, 9.296, 19.683], [4.426, 2.616, 16.442], [4.526, 7.47, 23.866], [5.183, 5.542, 16.053], [6.125, 2.67, 19.798], [2.772, 10.238, 22.119], [1.857, 3.656, 16.766], [4.573, 1.218, 20.344], [4.523, 6.102, 22.394], [1.192, 4.451, 14.833], [3.697, 0.123, 15.82], [3.388, 0.793, 12.607], [6.15, 4.449, 18.553], [4.297, 8.823, 16.455], [1.543, 1.426, 12.576], [8.1, 5.134, 16.39], [5.65, 7.941, 15.086], [9.136, 7.792, 15.879], [7.284, 6.997, 15.813], [9.585, 1.146, 18.373], [2.433, 0.872, 18.166], [8.225, 4.26, 14.523], [1.768, 2.396, 14.302], [0.565, 0.879, 16.379], [4.305, 6.354, 14.412], [2.511, 1.649, 16.172], [7.606, 10.456, 18.466], [2.894, 4.992, 14.224], [3.144, 7.697, 15.273], [2.84, 5.708, 18.231], [0.695, 5.968, 16.142], [4.396, 4.407, 17.467], [9.327, 9.218, 18.86], [5.682, 1.81, 11.785]]}, "structure_after_r2SCAN": {"cell_angstrom": [10.5, 10.5, 29.0], "elements": "O O Si O Si O Si O O O O Si O Si O O Si O O O O O O Si O O O O Si O O O Si Si Si O O Si O O Si O Si O O Si Si O O Si O Si Si O Si Si O O O O O O O O O O O Si O O Si Si Hf O O Hf O Hf Hf O O O O O O Hf O Hf O O O O O Hf Hf O Hf Hf O O Hf Hf O O Hf Hf Hf O O Hf O Hf O O O O O O Hf Hf O O O Hf O Hf O O O O O O O O O O O O Hf O O O Hf Hf O O O Zr Zr O O O Zr O O Zr O O Sn Zr Zr O O O O Sn O O", "tags": "111000110001001010101111110011110111101001001100010100001011100110110101222222112212222211212222122111211211212111222212121211211121111121121121111111111111111111111111", "positions_angstrom": [[7.581, 2.729, 10.186], [10.02, 4.616, 10.666], [0.014, 5.635, 11.856], [10.055, 2.446, 8.858], [4.059, 4.326, 5.908], [10.076, 6.903, 7.7], [2.438, 6.816, 10.562], [7.054, 3.812, 12.484], [9.13, 8.247, 5.821], [6.52, 6.773, 7.663], [8.006, 0.011, 5.753], [4.509, 9.155, 10.536], [5.602, 4.932, 5.842], [1.937, 6.441, 5.6], [1.272, 7.439, 9.623], [5.473, 0.71, 6.49], [6.208, 5.21, 11.811], [7.048, 4.171, 7.895], [7.103, 6.536, 11.601], [9.766, 10.467, 7.606], [9.051, 0.318, 10.05], [5.475, 8.228, 9.642], [4.082, 0.117, 9.841], [4.01, 1.609, 9.136], [3.313, 2.97, 9.725], [9.661, 6.991, 11.695], [3.003, 5.303, 5.062], [2.064, 6.485, 7.225], [8.999, 0.024, 11.638], [7.209, 5.797, 14.095], [3.3, 5.697, 9.758], [4.864, 5.551, 12.603], [3.913, 1.186, 6.335], [8.256, 7.606, 11.234], [6.474, 3.476, 9.238], [5.262, 9.594, 11.896], [1.597, 6.075, 11.744], [9.46, 9.825, 6.116], [5.893, 4.592, 10.301], [7.665, 1.368, 7.948], [1.809, 9.397, 5.858], [8.107, 7.774, 9.618], [6.841, 5.403, 6.84], [6.835, 9.361, 7.867], [8.217, 9.113, 11.871], [0.324, 3.439, 9.872], [6.793, 7.977, 8.722], [0.389, 10.054, 5.332], [3.007, 0.001, 5.625], [4.931, 0.513, 12.618], [3.948, 2.685, 5.616], [2.929, 4.358, 8.9], [1.074, 7.456, 8.061], [0.328, 6.162, 5.295], [9.141, 1.09, 8.622], [9.542, 6.713, 6.173], [0.648, 8.277, 17.041], [3.537, 4.511, 7.389], [5.448, 2.289, 8.811], [7.803, 0.188, 16.328], [1.32, 4.24, 8.876], [3.166, 1.264, 7.78], [1.465, 8.93, 7.42], [8.191, 1.312, 12.321], [3.302, 8.134, 10.967], [2.218, 7.992, 5.096], [-0.032, 0.024, 12.316], [7.115, 2.338, 11.683], [8.254, 5.712, 6.06], [0.989, 2.555, 11.07], [6.946, 0.243, 6.996], [10.198, 7.052, 16.613], [9.459, 8.43, 23.427], [2.456, 1.932, 21.858], [7.705, 4.336, 23.854], [7.708, 0.522, 22.339], [9.454, 1.935, 21.856], [4.207, 0.522, 22.342], [5.779, 0.962, 15.997], [7.67, 0.822, 20.219], [2.456, 7.18, 21.842], [0.708, 9.574, 23.859], [5.692, 9.644, 16.988], [7.711, 9.579, 23.86], [9.458, 4.653, 22.039], [5.958, 8.431, 23.431], [5.956, 9.907, 22.05], [0.709, 5.768, 22.322], [9.702, 3.083, 15.072], [6.677, 6.666, 17.857], [4.204, 9.578, 23.865], [9.671, 6.226, 18.068], [9.463, 7.181, 21.839], [2.458, 3.186, 23.44], [5.957, 3.189, 23.435], [7.705, 1.893, 23.811], [0.383, 9.946, 18.25], [9.456, 3.187, 23.438], [9.459, 9.907, 22.043], [7.72, 3.395, 19.93], [2.537, 6.951, 19.573], [7.71, 4.836, 18.391], [4.209, 1.891, 23.815], [3.759, 3.05, 19.099], [5.838, 7.18, 19.596], [0.708, 0.521, 22.338], [9.369, 2.182, 19.794], [0.701, 5.861, 20.079], [0.707, 7.132, 23.798], [9.699, 7.37, 19.799], [0.708, 4.33, 23.855], [0.681, 4.544, 18.162], [10.254, 4.909, 13.286], [9.33, 3.429, 17.943], [5.958, 4.654, 22.034], [7.71, 7.138, 23.793], [5.953, 1.933, 21.855], [2.459, 4.651, 22.041], [2.451, 1.673, 19.756], [7.708, 5.771, 22.32], [5.527, 0.568, 14.083], [4.209, 4.335, 23.856], [7.783, 6.205, 20.1], [2.457, 8.429, 23.43], [0.589, 0.625, 20.192], [9.08, 1.686, 16.411], [0.703, 1.888, 23.812], [4.222, 6.088, 20.271], [7.168, 2.459, 15.447], [6.286, 1.465, 18.084], [5.959, 7.184, 21.841], [0.989, 8.401, 19.615], [0.83, 3.103, 19.548], [3.877, 7.889, 18.415], [6.302, 8.992, 19.613], [4.164, 2.335, 16.392], [4.211, 7.137, 23.793], [4.917, 5.25, 16.008], [5.792, 2.375, 19.732], [2.457, 9.905, 22.046], [1.638, 3.386, 16.733], [4.262, 0.896, 20.27], [4.208, 5.77, 22.32], [0.994, 4.206, 14.787], [3.421, -0.144, 15.698], [3.325, 0.717, 12.497], [5.829, 4.163, 18.489], [3.986, 8.573, 16.41], [1.47, 1.31, 12.486], [7.837, 4.909, 16.365], [5.377, 7.69, 15.068], [8.899, 7.537, 15.829], [7.033, 6.782, 15.786], [9.302, 0.864, 18.293], [2.154, 0.568, 18.092], [7.984, 4.034, 14.54], [1.56, 2.174, 14.265], [0.298, 0.602, 16.307], [4.09, 6.1, 14.372], [2.25, 1.367, 16.111], [7.325, 10.156, 18.409], [2.71, 4.718, 14.171], [2.888, 7.416, 15.223], [2.549, 5.415, 18.178], [0.45, 5.686, 16.109], [4.072, 4.127, 17.396], [9.042, 8.922, 18.776], [5.634, 1.715, 11.73]]}, "run_times": ["melt and quench of 2 cells with the learned potential PET-MAD, 64 runs (168 atoms): 4,384 to 7,392 s each on 4 vCPUs (AMD EPYC).", "r²SCAN relaxation, 128 runs (168 atoms): 112 to 1,447 s each on 16 vCPUs (AMD EPYC, Intel Xeon).", "HSE06 single point, 4 runs (168 atoms): 461 to 690 s each on 16 vCPUs (AMD EPYC, Intel Xeon)."]}